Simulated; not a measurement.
{"formula": "WTe2", "space_group": "Pmn2_1", "property": "relaxed structure and ground state", "method": {"name": "r²SCAN-L", "program": "VASP 6.6.1", "in_general": "The crystal is relaxed with density functional theory in VASP, a plane-wave PAW code, using r²SCAN-L, a meta-GGA functional that takes the density's Laplacian in place of the orbitals' kinetic energy, with spin. DFT starts from a learned potential's guess (PET-MAD or PET-OMat) where that lies near the starting structure, and from the starting structure too where the guess goes far. A few collinear magnetic orders are tried wherever a moment survives, and the relaxation keeps the starting symmetry unless such an order lowers it. All this is at 0 K, for perfectly ordered crystals, without zero-point energy, spin–orbit coupling, a Hubbard U or long-range dispersion forces. VASP gives the energies, forces and stresses, and our own optimiser moves the atoms and the cell, with the stress corrected for the finite cutoff. With moments it converges badly in VASP at these settings. In our tests on 16 small magnets a tenth of its runs failed, and only four crystals had a result after four or more hours on 16 CPUs. Four elements that it doesn't take here converged in it to energies that seem too low by over 0.1 eV per atom, and a compound could do the same.", "caveats": ["In our tests this functional took one or more elements, which it isn't run on, to energies that seem too low by over 0.1 eV per atom. A compound could do the same."]}, "values": {"volume_Å3_per_atom": 28.01, "density_g_per_cm3": 8.68, "formation_energy_eV_per_atom": -0.118, "band_gap_eV": 0.0, "magnetic_order": "none"}, "structure": {"cell": {"a": 3.529, "b": 6.314, "c": 15.083}, "sites": [["W", "2a", 0, 0.0673, 0], ["W", "2a", 0, 0.5773, 0.4861], ["Te", "2a", 0, 0.1805, 0.3959], ["Te", "2a", 0, 0.3264, 0.855], ["Te", "2a", 0, 0.6705, 0.0902], ["Te", "2a", 0, 0.8363, 0.6311]], "relaxed_in": "r²SCAN-L", "starting_structure": "a calculated one from the Materials Project", "before_relaxation": {"space_group": "Pmn2_1", "cell": {"a": 3.519, "b": 6.302, "c": 15.006}, "sites": [["W", "2a", 0, 0.044, 0], ["W", "2a", 0, 0.6004, 0.4856], ["Te", "2a", 0, 0.2042, 0.3955], ["Te", "2a", 0, 0.3027, 0.8545], ["Te", "2a", 0, 0.648, 0.0901], ["Te", "2a", 0, 0.8577, 0.6312]]}}, "notes_on_the_results": {"notes": ["Relaxed WTe₂: space group Pmn2_1, 12 atoms in the primitive cell, 28.01 Å³ per atom, 8.68 g/cm³", "Neighbours: W1 has 6 Te at 2.72 to 2.85 Å and 4 W (2 at 2.86 and 2 at 3.53 Å) [WTe₆ octahedron, angles 77 to 117°]. W2 has 6 Te at 2.72 to 2.85 Å and 4 W (2 at 2.86 and 2 at 3.53 Å) [WTe₆ octahedron, angles 77 to 117°]. Te1 has 3 W (2 at 2.83 and 1 at 2.85 Å). Te2 has 3 W (2 at 2.72 and 1 at 2.73 Å). Te3 has 3 W (2 at 2.83 and 1 at 2.85 Å). Te4 has 3 W (2 at 2.72 and 1 at 2.73 Å).", "The strongest bonds, judged by their lengths, form layers, and the shortest contact between those is Te–Te at 4.37 Å.", "Formation energy: −0.118 eV per atom, from bcc W (space group Im-3m) and trigonal Te (space group P3_121).", "Magnetism: no moments. No lower state came from starting with parallel spins.", "Band gap (r²SCAN-L): none, as the valence and conduction bands overlap, by at least 0.16 eV. The density of states at the Fermi level, averaged over about 0.1 eV, is 0.12 per eV per atom."]}, "run_times": {"this_calculation": ["VASP, r²SCAN-L single point, 2 runs (12 atoms, light settings): 6.2 min (80 k-points) and 59 min (16 k-points, spin-polarised) on 4 vCPUs (AMD EPYC).", "VASP, r²SCAN-L single point (12 atoms, 80 k-points, spin-polarised, light settings): 7.5 min on 16 vCPUs (AMD EPYC).", "The learned potential PET-OMat, finite-difference Hessian to precondition DFT's relaxation, 3 runs (12 atoms): 8 to 18 s each on 4 vCPUs (AMD EPYC), summing to 37 s.", "VASP, r²SCAN-L relaxation, 3 runs (12 atoms): from 7.0 min (140 k-points, 3 steps) to 29 min (64 k-points, 9 steps) on 16 vCPUs, summing to 46 min.", "VASP, r²SCAN-L single point with band energies (12 atoms, 140 k-points, bands at 351 k-points): 12 min on 16 vCPUs (AMD EPYC).", "Together these used 22 vCPU-hours."]}}